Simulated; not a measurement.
{"formula": "Fe5SiB2", "space_group": "I4/mcm", "property": "vacancy", "of": {"defect": "Si vacancy", "ends_as": "B on Si's site beside a vacancy of B", "charge": 0}, "method": {"name": "r²SCAN supercell, relaxed in a fixed cell", "program": "dft", "known_error": "In 25 pure metals the vacancy's energy was 0.3 eV from the measured one on average and up to 1.1 eV off; no alloy or metallic compound was checked, and of magnetic compounds only two oxides, whose O vacancies were 0.3 and 0.9 eV too high."}, "notes": ["It is in a ferromagnetic supercell of 80 atoms that repeats every 10.2 Å.", "In the compound the chemical potential of Si is at most its element's, and wherever it is lower, the vacancy costs less by as much.", "The remaining notes are on the crystal's structure and ground state.", "r²SCAN can give a metal moments that are too large, or that the real one lacks, and can choose the wrong order."], "values": {"formation_energy_with_its_atom_put_in_its_element_eV": 1.58, "the_same_with_no_atom_moved_eV": 2.44, "element_as": "Si (space group Fd-3m)", "change_of_net_moment_muB": 1.5}, "structure": {"cell": {"a": 5.549, "c": 10.262}, "sites": [["Fe", "4c", 0, 0, 0], ["Fe", "16l", 0.1682, 0.6682, 0.1381], ["Si", "4a", 0, 0, 0.25], ["B", "8h", 0.3825, 0.8825, 0]], "relaxed_in": "r²SCAN", "starting_structure": "a calculated one from the Materials Project"}, "ground_state": {"method": "r²SCAN", "program": "dft", "energy_above_hull_meV_per_atom": 0, "magnetic_order": "ferromagnetic"}, "notes_on_the_results": {"notes": ["Relaxing moves the nearest atoms: 10 Fe by 0.09 Å inwards on average. One B atom moves into the empty site and leaves its own, so the defect is an antisite beside a vacancy of B. The distances that shorten by 0.4 Å or more, to under 3.6 Å, are 1 B–Fe from 3.73 to 2.25 Å, 1 B–Fe from 4.63 to 2.26 Å, 2 B–Fe from 4.20 to 2.26 Å, 1 B–Fe from 5.66 to 2.26 Å, 1 B–Fe from 4.95 to 2.27 Å, 1 B–Fe from 5.59 to 2.54 Å and 5 more, which may include new bonds.", "A learned potential (PET-OMat) gave DFT its first guess, and found no other low minimum by pushing the atoms around this vacancy. The potential also relaxed nearby atoms of other elements into the empty site. Only its lowest result was a further starting structure for DFT, with one B moved in from 3.4 Å away. That led to the lowest form. A form with the site still empty could persist behind a barrier, which wasn't calculated. Such a search can miss a still lower form. Also relaxed: the same site from its first guess, 0.50 eV higher (its largest move is Fe's 0.11 Å)."]}, "run_times": {"this_property": ["The learned potential PET-OMat, relaxations of a supercell with a vacancy (79 atoms, 1 defect position): 32 s on 16 vCPUs (AMD EPYC).", "r²SCAN relaxation in a fixed cell, 3 runs (3×3×3 k-mesh, spin-polarised, 4 steps): from 83 s to 9.1 min (both of those: 79 atoms) on 16 vCPUs, summing to 16 min.", "r²SCAN single point, 4 runs (spin-polarised): from 61 s to 6.7 min (both of those: 79 atoms, 3×3×3 k-mesh) on 16 vCPUs, summing to 14 min.", "r²SCAN single point (16 atoms, 135 k-points, spin-polarised): 17 s on 4 vCPUs (AMD EPYC).", "r²SCAN single point (79 atoms, 192 k-points, spin-polarised): 33 min on 32 vCPUs (Intel Xeon).", "Together these used 26 vCPU-hours.", "Its runs, timed or not, include those on the perfect crystal, but not any shared ones behind its element's energy.", "Besides those, the learned potential PET-OMat, relaxations with an atom of another element moved into the empty site: 12 min on 16 vCPUs (AMD EPYC), for 64 vacancies at once."]}}